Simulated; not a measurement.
{"material": "I4/mmm In(001) on Fm-3m K₂Se(111)", "family": "metals on semiconductors and insulators", "design": {"substrate": "K2Se", "film": "In", "fit": 1}, "method": "One abrupt interface between two stoichiometric slabs in vacuum, at 0 K, with the film strained to the substrate. Indices are on the axes of each space group's standard setting. Each crystal was relaxed beforehand in r²SCAN+rVV10 in VASP. The learned potential PET-MAD ranked its faces and endings, and with D3 chose the arrangement, and but for magnetic metals and some other magnets set the film's thinning and inner displacements and each slab's far face, which DFT holds as they are. r²SCAN+rVV10 in our DFT code (PAW, 480 eV, dipole correction) relaxed up to 6 Å on each side of the interface, and the same atoms of each slab alone, for up to three pairs of endings. The values are those of the pair with the highest work of separation less the cost of its two cuts, which is the potential's less what the bare slabs gain in DFT. Band edges are those of the unstrained bulk crystals in HSE06, plus any spin–orbit shift from r²SCAN in VASP, lined up by the atoms' potentials in each slab's middle, and followed to the interface along any field there.", "check_against_measurements": {"summary": "The barriers were compared with published measurements on 249 pairs, whatever face was measured and with a pair's two barriers related by its measured gap, and were 0.45 eV off for electrons and 0.53 for holes (root mean square), with the largest misses on wide gaps. Their differences between two substrates under one metal beat predicting none, though for electrons only narrowly without the gaps of over 5 eV, but those between two metals on one substrate didn't: they were 0.44 eV off against 0.38, though 70% of those measured at 0.2 eV or more had the right sign. The works were compared with those of 62 pairs, mostly from liquid drops on ceramics or glass and then raised by 28% (the median by which the solid metals' calculated surface energies exceed their liquids' measured surface tensions), and were 0.76 J/m² too high on average, most of all on nitrides, SiC and diamond, and their differences were worse than predicting none (1.04 against 0.54 J/m²). The dipole is unchecked. Where two metals' barriers were calculated to differ by 0.65 eV or more, the measured difference was typically a third of that, so a ranking of metals is the calculation's, and may not hold in real contacts. The 25 electron barriers that were calculated at 0.6 eV or less, with 1.5 eV or more for holes, were 0.5 eV too low on average. About a fifth of the library was added after this comparison: most of its magnets, ordered alloys and semimetals, every crystal of over 24 atoms, and those with Pr, Nd or a noble gas. Eleven electron barriers with those metals, seven of them Cr's, were then 0.77 eV off, or 0.43 without Cr on BN, which was 2.2 eV too low. Three more were stopped unfinished.", "properties": {"electron barrier": {"bar": "missed, with an error in a change of substrate of 0.63 eV, against a bar of 0.40 and 1.31 for predicting no change", "least_change_taken_as_resolved": "0.65 eV"}, "hole barrier": {"bar": "missed, with an error in a change of substrate of 0.80 eV, against a bar of 0.40 and 1.71 for predicting no change", "least_change_taken_as_resolved": "0.8 eV"}}, "failed": {"a barrier's change between two metals on one substrate": "an error of 0.44 eV, against a bar of 0.40 and 0.38 for predicting no change", "work of separation": "an error in a change of 1.04 J/m², against a bar of 0.45 and 0.54 for predicting no change"}}, "warnings": ["Nothing tests how far the two crystals would react in time, or whether this interface could be grown. Other faces, endings or oxygen contents can give very different values."], "caution": "Some of these results are doubtful; see the notes after them.", "substrate": {"formula": "K2Se", "space_group": "Fm-3m", "face": "(111)", "cells_in_the_ending": 1, "outer_planes_before_relaxing": "K, Se at 1.1 Å, K at 2.2 Å", "on_the_relaxed_bare_face": "each element's outermost atom lies at a depth of 0.0 Å for K and 1.1 Å for Se", "hse06_gap_eV": 2.96, "r2scan_rvv10_gap_without_spin_orbit_coupling_eV": 2.48, "spin_orbit_coupling_included": true, "bare_ionisation_energy_eV": 3.83, "bare_electron_affinity_eV": 0.87}, "film": {"formula": "In", "space_group": "I4/mmm", "face": "(001)", "cells_in_the_ending": 1, "outer_planes_before_relaxing": "In, In at 2.4 Å", "note": "The lattice lengths are the unstrained crystal's, and the bare levels the strained film's.", "bare_work_function_eV": 4.05}, "fit": "12 cells of In(001) on 5 of K₂Se(111), with [110] along [1-21], in 126.2 Å² and 135 atoms; the film is strained by +0.0% and −3.8% in the plane and +4.3% along its normal", "values": {"electron_barrier_eV": 0.59, "hole_barrier_eV": 2.37, "work_of_separation_J_per_m2": 0.46, "shortest_distance_across_A": 2.91, "interface_dipole_eV": 2.59}, "standard_errors": {}, "definitions": {"electron_barrier_eV": "The substrate's conduction edge less the Fermi level.", "hole_barrier_eV": "The Fermi level less the substrate's valence edge.", "work_of_separation_J_per_m2": "The energy to part the interface into two relaxed slabs, with the film still strained.", "shortest_distance_across_A": "The shortest distance between an atom of the substrate and one of the film.", "interface_dipole_eV": "How far joining raises the film's levels against the substrate's, from where a common vacuum level puts them."}, "search": ["the learned potential PET-MAD, with D3's dispersion, relaxed 32 placings, and has a work of separation of 0.48 J/m² for this one", "K₂Se ends, before relaxing and in one cell of its face, in K, Se at 1.1 Å, K at 2.2 Å"], "other_endings": [], "bonding": "shortest distance across 2.91 Å (In–Se, the film's atom first); contacts within 1.17 times their covalent radii and 0.7 Å of both atoms' shortest: In–Se 3.2 per nm² at 2.91–3.02 Å, In–K 18.2 per nm² at 3.37–4.03 Å", "structure": {"cell_A": [[0.0, 9.352, 0.0], [-13.499, -4.676, 0.0], [0.0, 0.0, 46.08]], "symbols": "K Se K K Se K K Se K K Se K K Se K K Se K K Se K K Se K K Se K K Se K K Se K K Se K K Se K K Se K K Se K K Se K K Se K K Se K K Se K K Se K K Se K K Se K K Se K K Se K K Se K In In In In In In In In In In In In In In In In In In In In In In In In In In In In In In In In In In In In In In In In In In In In In In In In In In In In In In In In In In In In", "substrate_atoms": 75, "positions_from_the_learned_potential_A": [[-8.1, 1.56, 7.08], [-10.8, 3.12, 8.16], [-10.79, 0.01, 9.29], [-10.8, 3.12, 11.48], [-10.8, 0.0, 12.58], [-8.1, 1.56, 13.68], [-10.8, 0.0, 15.88], [-8.1, 1.56, 16.99], [-10.8, 3.12, 18.09], [-8.1, 1.56, 20.29], [-10.8, 3.12, 21.39], [-10.8, 0.0, 22.42], [-10.82, 3.13, 24.68], [-10.81, -0.02, 25.72], [-8.13, 1.54, 26.59], [-2.7, 1.56, 7.08], [-5.4, 3.12, 8.16], [-5.39, 0.01, 9.29], [-5.4, 3.12, 11.48], [-5.4, 0.0, 12.58], [-2.7, 1.56, 13.68], [-5.4, 0.0, 15.88], [-2.7, 1.56, 16.99], [-5.4, 3.12, 18.09], [-2.7, 1.56, 20.29], [-5.4, 3.12, 21.39], [-5.39, -0.01, 22.4], [-5.39, 3.16, 24.68], [-5.39, 0.01, 25.69], [-2.62, 1.54, 26.56], [-5.4, 6.24, 7.08], [-8.1, -1.56, 8.16], [-8.09, 4.68, 9.29], [-8.1, -1.56, 11.48], [-8.1, 4.68, 12.58], [-5.4, 6.23, 13.68], [-8.1, 4.68, 15.88], [-5.4, 6.23, 16.99], [-8.1, -1.56, 18.09], [-5.4, 6.23, 20.29], [-8.1, -1.56, 21.39], [-8.1, 4.67, 22.41], [-8.13, -1.6, 24.69], [-8.1, 4.68, 25.73], [-5.38, 6.26, 26.87], [-10.8, -3.11, 7.08], [-13.5, -1.56, 8.16], [-13.49, -4.67, 9.29], [-0.0, 3.12, 11.48], [-0.0, 0.0, 12.58], [-10.8, -3.12, 13.68], [-0.0, 0.0, 15.88], [-10.8, -3.12, 16.99], [-0.0, 3.12, 18.09], [-10.8, -3.12, 20.29], [0.0, 3.12, 21.39], [-13.49, 4.68, 22.41], [-13.44, -1.54, 24.68], [-13.45, 4.66, 25.71], [-10.83, -3.09, 26.99], [-0.0, 6.24, 7.08], [-2.7, 7.8, 8.16], [-2.69, 4.68, 9.29], [-2.7, 7.79, 11.48], [-2.7, 4.68, 12.58], [-0.0, 6.23, 13.68], [-2.7, 4.68, 15.88], [0.0, 6.23, 16.99], [-2.7, 7.79, 18.09], [0.0, 6.23, 20.29], [-2.7, 7.79, 21.39], [-2.68, 4.67, 22.4], [-2.64, 7.76, 24.69], [-2.68, 4.69, 25.71], [-13.39, 1.59, 27.0], [-5.31, 4.23, 39.0], [-5.31, 6.56, 36.57], [-5.31, 4.23, 34.16], [-5.34, 6.86, 30.88], [-5.36, 4.06, 29.58], [-12.06, 1.89, 39.0], [-12.06, 4.22, 36.57], [-12.06, 1.89, 34.16], [-12.09, 4.29, 31.71], [-10.81, 3.12, 29.15], [-9.81, 4.23, 39.0], [-9.81, -2.79, 36.57], [-9.81, 4.23, 34.16], [-9.97, -2.8, 31.38], [-8.23, 4.68, 28.63], [-7.56, 6.57, 39.0], [-7.56, -0.45, 36.57], [-7.56, 6.57, 34.16], [-7.59, -0.6, 31.93], [-8.07, -1.61, 29.11], [-5.31, -0.45, 39.0], [-5.31, 1.89, 36.57], [-5.31, -0.45, 34.16], [-5.32, 1.86, 31.93], [-5.36, 0.02, 28.58], [-3.06, 6.57, 39.0], [-3.06, -0.45, 36.57], [-3.06, 6.57, 34.16], [-3.05, -0.61, 31.92], [-2.67, 7.74, 29.09], [-0.81, 8.91, 39.0], [-0.81, 1.89, 36.57], [-0.81, 8.91, 34.16], [-0.77, 1.92, 31.85], [-0.1, 0.05, 28.77], [-12.06, -2.78, 39.0], [-12.06, -0.45, 36.57], [-12.06, -2.78, 34.16], [-12.08, -0.4, 31.69], [-13.45, -1.55, 29.12], [-9.81, -0.45, 39.0], [-9.81, 1.89, 36.57], [-9.81, -0.45, 34.16], [-9.91, 1.91, 31.85], [-10.64, 0.05, 28.78], [-7.56, 1.89, 39.0], [-7.56, 4.22, 36.57], [-7.56, 1.89, 34.16], [-7.56, 4.45, 31.89], [-7.6, 1.77, 29.86], [-3.06, 1.89, 39.0], [-3.06, 4.22, 36.57], [-3.06, 1.89, 34.16], [-3.08, 4.46, 31.87], [-3.07, 1.76, 29.84], [-0.81, 4.23, 39.0], [-0.81, 6.56, 36.57], [-0.81, 4.23, 34.16], [-0.67, 6.56, 31.32], [-2.53, 4.69, 28.59]], "relaxed_positions_A": [[-8.1, 1.56, 7.08], [-10.8, 3.12, 8.16], [-10.79, 0.01, 9.29], [-10.8, 3.12, 11.48], [-10.8, 0.0, 12.58], [-8.1, 1.56, 13.68], [-10.8, 0.0, 15.88], [-8.1, 1.56, 16.99], [-10.8, 3.12, 18.09], [-8.1, 1.56, 20.29], [-10.8, 3.12, 21.39], [-10.8, 0.0, 22.44], [-10.81, 3.13, 24.72], [-10.8, -0.01, 25.7], [-8.13, 1.54, 26.61], [-2.7, 1.56, 7.08], [-5.4, 3.12, 8.16], [-5.39, 0.01, 9.29], [-5.4, 3.12, 11.48], [-5.4, 0.0, 12.58], [-2.7, 1.56, 13.68], [-5.4, 0.0, 15.88], [-2.7, 1.56, 16.99], [-5.4, 3.12, 18.09], [-2.7, 1.56, 20.29], [-5.4, 3.12, 21.39], [-5.4, -0.01, 22.42], [-5.39, 3.15, 24.71], [-5.39, 0.01, 25.67], [-2.65, 1.55, 26.6], [-5.4, 6.24, 7.08], [-8.1, -1.56, 8.16], [-8.09, 4.68, 9.29], [-8.1, -1.56, 11.48], [-8.1, 4.68, 12.58], [-5.4, 6.23, 13.68], [-8.1, 4.68, 15.88], [-5.4, 6.23, 16.99], [-8.1, -1.56, 18.09], [-5.4, 6.23, 20.29], [-8.1, -1.56, 21.39], [-8.11, 4.68, 22.43], [-8.12, -1.59, 24.72], [-8.09, 4.68, 25.69], [-5.39, 6.24, 26.86], [-10.8, -3.11, 7.08], [-13.5, -1.56, 8.16], [-13.49, -4.67, 9.29], [0.0, 3.12, 11.48], [0.0, 0.0, 12.58], [-10.8, -3.12, 13.68], [0.0, 0.0, 15.88], [-10.8, -3.12, 16.99], [0.0, 3.12, 18.09], [-10.8, -3.12, 20.29], [0.0, 3.12, 21.39], [-13.49, 4.68, 22.44], [-13.45, -1.54, 24.72], [-13.46, 4.67, 25.7], [-10.84, -3.07, 26.99], [-0.0, 6.24, 7.08], [-2.7, 7.8, 8.16], [-2.69, 4.68, 9.29], [-2.7, 7.79, 11.48], [-2.7, 4.68, 12.58], [0.0, 6.23, 13.68], [-2.7, 4.68, 15.88], [0.0, 6.23, 16.99], [-2.7, 7.79, 18.09], [0.0, 6.23, 20.29], [-2.7, 7.79, 21.39], [-2.69, 4.68, 22.44], [-2.65, 7.76, 24.73], [-2.67, 4.68, 25.7], [-13.4, 1.58, 26.97], [-5.33, 4.29, 39.09], [-5.34, 6.62, 36.66], [-5.33, 4.29, 34.25], [-5.35, 6.83, 30.81], [-5.35, 3.88, 29.54], [-12.08, 1.95, 39.09], [-12.08, 4.28, 36.66], [-12.08, 1.95, 34.25], [-12.14, 4.29, 31.71], [-10.8, 3.12, 29.17], [-9.83, 4.29, 39.09], [-9.83, -2.73, 36.66], [-9.83, 4.29, 34.25], [-10.01, -2.79, 31.46], [-8.21, 4.65, 28.62], [-7.58, 6.63, 39.09], [-7.59, -0.39, 36.66], [-7.58, 6.63, 34.25], [-7.56, -0.63, 32.02], [-8.08, -1.64, 29.19], [-5.33, -0.39, 39.09], [-5.34, 1.95, 36.66], [-5.33, -0.39, 34.25], [-5.34, 1.91, 32.01], [-5.37, 0.01, 28.58], [-3.08, 6.63, 39.09], [-3.09, -0.39, 36.66], [-3.08, 6.63, 34.25], [-3.07, -0.68, 32.0], [-2.66, 7.75, 29.12], [-0.84, 8.96, 39.09], [-0.84, 1.95, 36.66], [-0.84, 8.96, 34.25], [-0.72, 1.94, 31.96], [-0.08, 0.06, 28.71], [-12.08, -2.73, 39.09], [-12.08, -0.39, 36.66], [-12.08, -2.73, 34.25], [-12.05, -0.35, 31.74], [-13.46, -1.55, 29.23], [-9.83, -0.39, 39.09], [-9.83, 1.95, 36.66], [-9.83, -0.39, 34.25], [-9.96, 1.99, 31.94], [-10.66, 0.05, 28.79], [-7.58, 1.95, 39.09], [-7.59, 4.28, 36.66], [-7.58, 1.95, 34.25], [-7.53, 4.56, 31.89], [-7.67, 1.68, 29.95], [-3.08, 1.95, 39.09], [-3.09, 4.28, 36.66], [-3.08, 1.95, 34.25], [-3.15, 4.54, 31.92], [-3.0, 1.68, 29.95], [-0.84, 4.29, 39.09], [-0.84, 6.62, 36.66], [-0.84, 4.29, 34.25], [-0.68, 6.54, 31.31], [-2.54, 4.69, 28.64]], "largest_force_eV_per_A": 0.027}, "notes_on_the_results": {"known_limit": "Against measurements of liquid metals on crystals with a gap, this method's works of separation did worse than predicting no change. They are those of ideal, clean faces, and can be many times the measured ones, above all on diamond, SiC and nitrides. Our DFT code often warns that a k-mesh, which is shifted off Γ, lacks the crystal's symmetry. For 107 bulk crystals with that warning, the HSE06 gaps were within 0.1 eV of VASP's. Its effect on the slabs is untested. ", "warnings": ["The joined cell has rearranged, moving an atom of In in In by 1.9 Å, and another search could end elsewhere.", "The calculated cell of In differs in shape from its measured one by over 5%, so the fit and the strains may not be the real crystal's."]}, "run_times": ["structure search with the learned potential PET-MAD and D3 (135 atoms): 192 s on 16 vCPUs (AMD EPYC).", "r²SCAN+rVV10 potentials and edges of a bulk crystal in our DFT code (3 atoms): 5 s on 16 vCPUs (AMD EPYC).", "HSE06 band edges of a bulk crystal in our DFT code (3 atoms): 11 s on 16 vCPUs (AMD EPYC).", "r²SCAN+rVV10 relaxation of a slab in our DFT code, 3 runs (60 to 135 atoms): 29 to 495 s each on 16 vCPUs (AMD EPYC).", "r²SCAN+rVV10 single point of a slab in our DFT code (135 atoms): 228 s on 60 vCPUs (AMD EPYC).", "r²SCAN+rVV10 single point of a slab in our DFT code, 2 runs (60 to 75 atoms): 51 to 210 s each on 16 vCPUs (Intel Xeon)."]}